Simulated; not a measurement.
{"formula": "PbYGaCl6", "space_group": "P4_2nm", "property": "refractive index and optical absorption", "method": {"name": "r²SCAN+rVV10 by independent particles, moved to HSE06's gap, without excitons, local fields, phonons or spin–orbit coupling", "program": "dft", "known_error": "In our tests on 54 crystals with direct gaps over 1.2 eV, it missed the refractive index measured below the gap by 3% on average, while Abbe numbers were about a quarter too high, and absorption near the edge was often only half the measured."}, "notes": ["If p, d or f levels of Pb form a band edge, spin–orbit coupling mixes them, which can brighten a weak or forbidden transition, though not one that parity forbids.", "The onsets share the error of HSE06's gap. In our tests on ten halides of Tl or Pb, HSE06 without spin–orbit coupling missed the measured gap by 0.3 eV on average, either way.", "In our tests on five halides of Tl or Pb, HSE06's gap with the coupling was 0.4 to 1.0 eV narrower than the measured one.", "The remaining notes are on the crystal's structure and ground state.", "The gap of a halide in r²SCAN+rVV10 is typically 25 to 35% too narrow, by our tests.", "With spin–orbit coupling a gap in r²SCAN+rVV10 is usually too narrow, so it needn't be nearer the real one than the gap without."], "caution": "Some of these results are doubtful; see the notes after them.", "values": {"refractive_index_at_long_wavelengths": 1.91, "electronic_permittivity": 3.66, "refractive_index_at_589_nm": 1.98, "refractive_index_at_589_nm_by_polarisation": {"across c": 1.96, "along c": 2.0}, "birefringence_at_long_wavelengths": 0.041, "birefringence_at_589_nm": 0.043, "abbe_number": 20, "onset_of_direct_absorption_at_1_per_μm_eV": 4.17, "onset_above_band_gap_eV": 0.13, "onset_of_direct_absorption_at_10_per_μm_eV": 4.46, "direct_absorption_at_589_nm_per_μm": 0, "efficiency_of_an_ideal_solar_cell_0.5_μm_thick_by_direct_absorption_percent": 0.0}, "structure": {"cell": {"a": 6.611, "c": 12.743}, "sites": [["Pb", "2a", 0, 0, 0], ["Y", "2a", 0, 0, 0.3344], ["Ga", "2a", 0, 0, 0.667], ["Cl", "4c", 0.1881, 0.1881, 0.1793], ["Cl", "4c", 0.1927, 0.1927, 0.4866], ["Cl", "4c", 0.2181, 0.2181, 0.8385]], "relaxed_in": "r²SCAN+rVV10", "starting_structure": "a calculated one from the Alexandria database"}, "ground_state": {"method": "r²SCAN+rVV10", "program": "dft", "energy_above_hull_meV_per_atom": 94, "magnetic_order": "none"}, "notes_on_the_results": {"notes": ["Every transition is moved up by 0.54 eV, which makes the least direct gap 4.03 eV, as in HSE06. That is also its band gap.", "The transition across r²SCAN+rVV10's least direct gap, at Γ, is forbidden or nearly so: its Kane energy 2|p|²/m is under 0.01 eV. The first transition at that point whose mean Kane energy is 1 eV or more lies 0.48 eV higher.", "The polarisations' onsets lie close together: their spread, from where one reaches 1 per μm to where all do, is 0.05 eV.", "Up to 11 eV, the mean ε₂, smoothed by 0.1 eV, has peaks of 5.9 at 6.5 eV, 5.9 at 7.0 eV and 2.9 at 10.6 eV.", "Spin–orbit coupling, which is left out, narrows the least direct gap by 0.57 eV, and may move the onsets by as much."]}, "run_times": {"this_property": ["HSE06 single point with band energies (18 atoms, 8 k-points, bands at 6 k-points): 15 s on 16 vCPUs (AMD EPYC).", "r²SCAN+rVV10 single point with independent-particle optics (18 atoms, 36 k-points, 18-point k-mesh for the optics, 187 bands, k·p interpolation between the k-points): 42 s on 4 vCPUs (AMD EPYC).", "r²SCAN+rVV10 single point with independent-particle optics (18 atoms, 36 k-points, 1 k-point for the optics, 51 empty bands): 26 s on 4 vCPUs (AMD EPYC).", "Together these used 8.5 vCPU-minutes."]}}